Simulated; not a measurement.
{"formula": "Sn3Sb4", "space_group": "P-43m", "property": "relaxed structure and formation energy", "method": {"name": "r²SCAN+rVV10", "program": "dft"}, "notes": ["A learned potential took the relaxation's first steps, and DFT finished it. No distortion of lower symmetry was looked for, except any that an order of spins or orbitals brings, so the crystal may be unstable against one.", "The values with spin–orbit coupling rest on a further run, with no atom moved. All the others leave it out.", "The hull is built from a list of measured and predicted phases of these elements, in the same method. Most of those were relaxed by a learned potential and then loosely by DFT, which in a few left the potential's cell as it was.", "The formation energy is relative to grey Sn and rhombohedral Sb.", "Our list of phases has no other structure of this formula, so none was compared.", "Its two gaps alone don't show whether spin–orbit coupling has inverted the bands."], "caution": "Some of these results are doubtful; see the notes after them.", "values": {"formation_energy_eV_per_atom": 0.037, "energy_above_hull_meV_per_atom": 49, "cohesive_energy_eV_per_atom": 3.05, "band_gap_eV": 0.13, "gap_is_direct": false, "least_direct_gap_eV": 0.22, "density_g_per_cm3": 5.84, "volume_Å3_per_atom": 34.22, "magnetic_order": "none", "formation_energy_with_spin_orbit_eV_per_atom": 0.038, "band_gap_with_spin_orbit_eV": 0.07, "least_direct_gap_with_spin_orbit_eV": 0.09, "dimensions_of_bonding": 3, "is_polar": false, "nearest_neighbours_Å": {"Sn–Sb": 2.85}, "neighbours": {"Sn": "4 Sb at 2.85 Å [tetrahedron, angles 102 to 125°]", "Sb": "3 Sn at 2.85 Å [trigonal pyramid]"}, "shortest_distances_of_other_pairs_Å": {"Sb–Sb": 3.73}, "lowest_mixture_of_other_formulas": [{"formula": "SnSb", "space_group": "C2/m", "share_of_atoms": 0.857, "formation_energy_eV_per_atom": -0.014, "structure_is_by_analogy": true}, {"formula": "Sb", "share_of_atoms": 0.143}], "energy_above_that_mixture_meV_per_atom": 49}, "structure": {"cell": {"a": 6.211}, "sites": [["Sn", "3c", 0, 0.5, 0.5], ["Sb", "4e", 0.2126, 0.2126, 0.2126]], "relaxed_in": "r²SCAN+rVV10", "before_relaxation": {"source": "a calculated one from the Alexandria database", "space_group": "P-43m", "cell": {"a": 6.287}, "sites": [["Sn", "3c", 0, 0.5, 0.5], ["Sb", "4e", 0.2108, 0.2108, 0.2108]]}}, "notes_on_the_results": {"notes": ["With a gap as narrow as this crystal's, r²SCAN+rVV10 can put the wrong valley lowest, as it does in Ge.", "The relaxed crystal is itself among the listed phases, one built by analogy with a form of Sn₃As₄.", "No moments survive from a start with parallel spins.", "The band gap is indirect, from a point near k = (0.17, 0.17, 0) to Γ. At their nearest, the two edges' k-points lie 0.24 Å⁻¹ apart. The least direct gap lies at Γ. Here k is in the reciprocal axes of the conventional cell.", "In r²SCAN+rVV10, a gap as narrow as this crystal's is often half the real one, or less."], "on_the_method": {"known_error": "On compounds with a large volume per atom in our tests, it missed measured formation enthalpies by 0.06 eV per atom and volumes by 1.7% on average. Its competing phases and elements may have used any of our builds. Put on one zero, their energies agreed within 0.13 meV per atom in nine of ten, but about one magnetic run in fifty ended in another state."}}, "run_times": {"relaxation_and_ground_state": ["The learned potential PET-MAD, first guess at the structure, which DFT may not use (7 atoms): 19 s on 4 vCPUs (AMD EPYC).", "r²SCAN+rVV10 single point, 5 runs (7 atoms): from 5 s (256 k-points) to 11 s (54 k-points) on 4 vCPUs, summing to 37 s.", "r²SCAN+rVV10 relaxation (7 atoms, 5×5×5 k-mesh, 5 steps): 12 s on 4 vCPUs (Intel Xeon).", "r²SCAN+rVV10 single point with band energies, 2 runs (7 atoms, 5×5×5 k-mesh): 9 s (bands at 11 k-points) and 12 s (bands at 37 k-points) on 4 vCPUs.", "r²SCAN+rVV10+SOC single point with band energies, 2 runs (7 atoms, 54 k-points): 6 s (bands at 9 k-points) and 32 s (with a search for the band edges over many further k-points) on 16 vCPUs.", "Together these used 16 vCPU-minutes."]}}